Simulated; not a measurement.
{"formula": "Tl3TiCl6", "space_group": "P2_1/c", "property": "effective masses", "method": {"name": "r²SCAN+U+rVV10 without spin–orbit coupling or phonons, as the bare bands' conductivity masses, averaged over each edge's carriers at 300 K", "program": "The DFT code and BoltzTraP2 26.3.1"}, "notes": ["A carrier's mass is the harmonic mean over directions.", "The distance to the next band is the least at one k-point, among the states within 0.1 eV of the edge.", "A density-of-states mass is that of one band with both spins which would hold as many carriers.", "Spin–orbit coupling on its heavy atoms can change the masses markedly.", "The moments are held in their order, which a real crystal may have lost at 300 K. Another order, even of nearly the same energy, can halve or double a heavy mass.", "These masses can depend strongly on the U, and with the same U two codes differed by a quarter in one of our tests. Real carriers in such a crystal may hop as small polarons, which are left out.", "Coordinates of k are in the reciprocal axes of the conventional cell.", "The remaining notes are on the crystal's structure and ground state.", "In our tests on five chlorides and bromides, the gap in r²SCAN with a U was up to 1.5 eV too narrow.", "r²SCAN+U+rVV10 can choose the wrong magnetic order, or give one to a crystal that really has none.", "A U can give moments to a compound with one d electron that really has none, as it does the metal SrVO₃, and VO₂, whose ions really pair."], "caution": "Some of these results are doubtful; see the notes after them.", "structure": {"cell": {"a": 6.846, "b": 8.075, "c": 11.793, "beta": 119.5}, "sites": [["Tl", "2a", 0, 0, 0], ["Tl", "4e", 0.1991, 0.0863, 0.7465], ["Ti", "2d", 0.5, 0, 0.5], ["Cl", "4e", 0.1613, 0.1493, 0.4654], ["Cl", "4e", 0.2987, 0.7411, 0.4359], ["Cl", "4e", 0.4044, 0.0567, 0.2739]], "relaxed_in": "r²SCAN+U+rVV10 (U = 1.4 eV on Ti)", "starting_structure": "a calculated one from the Alexandria database"}, "values": {"electron_mass_mₑ": 7.3, "electron_masses_by_direction_mₑ": {"at 20° from [101]": 6.6, "along b": 6.8, "at 14° from [10−1]": 8.9}, "electron_density_of_states_mass_mₑ": 4.9, "effective_density_of_conduction_states_at_300_K_per_cm3": 2.7e+20, "conduction_bottom_at": "zone-boundary point k = (0.5, 0, 0)", "distance_to_the_next_conduction_band_of_its_spin_eV": 0.0, "distance_to_the_conduction_bottom_of_the_other_spin_eV": 0.53, "hole_mass_mₑ": 5.4, "hole_masses_by_direction_mₑ": {"at 7° from [10−1]": 2.9, "at 26° from [101]": 9.2, "along b": 9.6}, "hole_density_of_states_mass_mₑ": 4.6, "effective_density_of_valence_states_at_300_K_per_cm3": 2.5e+20, "valence_top_at": "zone-boundary point k = (0.5, 0, 0)", "distance_to_the_next_valence_band_of_its_spin_eV": 0.0, "distance_to_the_valence_top_of_the_other_spin_eV": 1.14}, "ground_state": {"method": "r²SCAN+U+rVV10", "program": "dft", "energy_above_hull_meV_per_atom": 9, "magnetic_order": "ferromagnetic", "kind_of_order_is_decided_in_this_method": false}, "notes_on_the_results": {"notes": ["The remaining notes are on the crystal's structure and ground state.", "The magnetic order is undecided, since the lowest states are too close to rank with confidence.", "The gap depends on the order: in r²SCAN+U+rVV10 and on the same k-points, another state, with opposed spins and no net moment, has a gap that is 0.08 eV wider."], "on_the_method": {"known_error": "We have no test on magnets or on bands as narrow as its electrons' and holes', whose masses depend strongly on the functional and the U, and whose real carriers often hop as small polarons."}}, "run_times": {"this_property": ["r²SCAN+U+rVV10 single point with band energies, 6 runs (20 atoms, 72 k-points, spin-polarised): from 38 s (bands at 35 k-points) to 2.6 min (bands at 179 k-points) on 16 vCPUs (Intel Xeon), summing to 8.9 min.", "BoltzTraP2, band interpolation and Boltzmann transport (20 atoms, 6 bands, 404 irreducible k-points): 3 s on 4 vCPUs (Intel Xeon).", "Together these used 2.4 vCPU-hours."]}}